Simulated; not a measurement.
{"formula": "K2PdBi2", "space_group": "Cmcm", "property": "effective masses", "method": {"name": "r²SCAN+rVV10 without spin–orbit coupling or phonons, as the bare bands' conductivity masses, averaged over each edge's carriers at 300 K", "program": "The DFT code and BoltzTraP2 26.3.1", "known_error": "Without spin–orbit coupling, masses in compounds of Tl, Pb, Bi, Po or At can be far off, and in our tests on two lead chalcogenides were about four times the measured ones or more."}, "notes": ["A carrier's mass is the harmonic mean over directions.", "The distance to the next band is the least at one k-point, among the states within 0.1 eV of the edge.", "Spin–orbit coupling on its heavy atoms can change the masses markedly.", "Spin–orbit coupling splits a degenerate valence top, and can make the holes' density-of-states mass lighter.", "Coordinates of k are in the reciprocal axes of the conventional cell.", "The remaining notes are on the crystal's structure and ground state.", "Without spin–orbit coupling, the gap in r²SCAN+rVV10 of a compound of Pb, Bi or Po can be far wider than the real one, as it is in PbTe and Bi₂Te₃."], "caution": "Some of these results are doubtful; see the notes after them.", "values": {"electron_mass_mₑ": 0.13, "electron_masses_by_direction_mₑ": {"along a": 0.048, "along c": 0.77, "along b": 3.5}, "electron_density_of_states_mass_mₑ": 0.74, "effective_density_of_conduction_states_at_300_K_per_cm3": 1.6e+19, "conduction_bottom_at": "near k = (0.48, 0, 0)", "distance_to_the_next_conduction_band_eV": 0.26, "hole_mass_mₑ": 1.9, "hole_masses_by_direction_mₑ": {"along c": 1.1, "along a": 2.4, "along b": 3.7}, "hole_density_of_states_mass_mₑ": 4.8, "effective_density_of_valence_states_at_300_K_per_cm3": 2.7e+20, "valence_top_at": "zone-boundary point k = (0, 1, 0.5)", "distance_to_the_next_valence_band_eV": 0.0}, "structure": {"cell": {"a": 7.07, "b": 14.648, "c": 6.439}, "sites": [["K", "4c", 0, 0.19, 0.25], ["K", "4c", 0, 0.5989, 0.25], ["Pd", "4a", 0, 0, 0], ["Bi", "8g", 0.2113, 0.8877, 0.25]], "relaxed_in": "r²SCAN+rVV10", "starting_structure": "a calculated one, made by putting other elements into a structure from the Materials Project or the Crystallography Open Database and relaxing it with the learned potential PET-OMat"}, "ground_state": {"method": "r²SCAN+rVV10", "program": "dft", "energy_above_hull_meV_per_atom": 0, "magnetic_order": "none"}, "notes_on_the_results": {"notes": ["The valence band comes within 0.02 eV of its top at a point near k = (0.48, 0, 0) too.", "Two bands meet at the valence top, to within 5 meV.", "HSE06 puts a band edge in another valley, so the masses may differ from these.", "With spin–orbit coupling the valence top is at Γ, so the holes' masses may differ from these."]}, "run_times": {"this_property": ["r²SCAN+rVV10 single point with band energies, 6 runs (10 atoms, 90 k-points): from 5 s (bands at 36 k-points) to 20 s (bands at 214 k-points) on 16 vCPUs, summing to 67 s.", "r²SCAN+rVV10 single point with band energies (10 atoms, 90 k-points, bands at 2 k-points): 22 s on 4 vCPUs (Intel Xeon).", "BoltzTraP2, band interpolation and Boltzmann transport (10 atoms, 6 bands, 729 irreducible k-points): 17 s on 4 vCPUs (AMD EPYC).", "Together these used 20 vCPU-minutes."]}}